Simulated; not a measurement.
{"formula": "La2MnFeO6", "space_group": "P-1", "property": "relaxed structure and formation energy", "method": {"name": "r²SCAN+U (U = 1.7 eV on Mn and 2.5 eV on Fe)", "program": "dft", "known_error": "On oxides and halides with a U in our tests, it missed measured formation enthalpies by 0.03 eV per atom and volumes by 1% on average. Its competing phases and elements may have used any of our builds. Put on one zero, their energies agreed within 0.13 meV per atom in nine of ten, but about one magnetic run in fifty ended in another state."}, "notes": ["DFT took every step of the relaxation. No distortion of lower symmetry was looked for, except any that an order of spins or orbitals brings, so the crystal may be unstable against one.", "The hull is built from a list of measured and predicted phases of these elements, in the same method. Most of those were relaxed by a learned potential and then loosely by DFT, which in a few left the potential's cell as it was.", "The energies of the metals with a U, and of O₂, F₂ and Cl₂, each have a shift that is fitted to measured formation enthalpies.", "A label such as O1 counts that element's sites, in the structure's order.", "The crystal's structure is within 0.1 Å of space group R-3.", "Through its 9 O, La shares faces with 1 Mn and 1 Fe, edges with 6 La, 3 Mn and 3 Fe, and corners with 6 La. Through its 6 O, Mn shares faces with 2 La, edges with 6 La, and corners with 6 Fe. Through its 6 O, Fe shares faces with 2 La, edges with 6 La, and corners with 6 Mn.", "The formation energy is relative to double hcp La, Mn's fitted energy, Fe's fitted energy and O₂'s fitted energy.", "Our list of phases has no other structure of this formula, so none was compared.", "In our tests on oxides, the gap in r²SCAN with a U missed measured ones by 0.5 eV on average, and was about as often too wide as too narrow.", "r²SCAN+U can choose the wrong magnetic order, or give one to a crystal that really has none."], "caution": "Some of these results are doubtful; see the notes after them.", "values": {"formation_energy_eV_per_atom": -2.885, "energy_above_hull_meV_per_atom": 44, "band_gap_eV": 0.6, "gap_is_direct": false, "least_direct_gap_eV": 1.65, "density_g_per_cm3": 6.74, "volume_Å3_per_atom": 11.94, "magnetic_order": "ferromagnetic", "kind_of_order_is_decided_in_this_method": false, "net_moment_μB_per_formula_unit": 7.0, "dimensions_of_bonding": 3, "is_polar": false, "nearest_neighbours_Å": {"Mn–O": 1.91, "Fe–O": 2.02, "La–O": 2.41}, "neighbours": {"La": "9 O at 2.41 to 2.82 Å [3 more O at 3.16 to 3.18 Å]", "Mn": "6 O (4 at 1.91 and 2 at 1.92 Å) [MnO₆ octahedron]", "Fe": "6 O (2 at 2.02 and 4 at 2.09 Å) [FeO₆ octahedron, angles 86 to 94°]", "O1": "1 Mn at 1.91 Å, 1 Fe at 2.09 Å (Mn–O–Fe 157°) and 3 La (1 at 2.41, 1 at 2.69 and 1 at 2.81 Å)", "O2": "1 Mn at 1.91 Å, 1 Fe at 2.09 Å (Mn–O–Fe 159°) and 3 La (1 at 2.42, 1 at 2.74 and 1 at 2.75 Å)", "O3": "1 Mn at 1.92 Å, 1 Fe at 2.02 Å (Mn–O–Fe 159°) and 3 La (1 at 2.45, 1 at 2.72 and 1 at 2.82 Å)"}, "shortest_distances_of_other_pairs_Å": {"La–Mn": 3.3, "La–Fe": 3.3, "La–La": 3.87, "Mn–Fe": 3.87}, "lowest_mixture_of_other_formulas": [{"formula": "LaFeO3", "space_group": "Pnma", "share_of_atoms": 0.5, "formation_energy_eV_per_atom": -2.848, "structure_is_from": "the Materials Project"}, {"formula": "LaMnO3", "space_group": "Pnma", "share_of_atoms": 0.5, "formation_energy_eV_per_atom": -3.01, "structure_is_from": "the Materials Project"}], "energy_above_that_mixture_meV_per_atom": 44, "lower_form_from_a_second_start": {"space_group": "C2/m", "cell": {"a": 9.722, "b": 5.462, "c": 5.528, "beta": 123.5}, "sites": [["La", "4i", 0.2524, 0, 0.7612], ["Mn", "2a", 0, 0, 0], ["Fe", "2d", 0, 0.5, 0.5], ["O", "4i", 0.2618, 0, 0.346], ["O", "8j", 0.0465, 0.2461, 0.8026]]}}, "structure": {"cell": {"a": 5.436, "b": 5.448, "c": 5.497, "alpha": 61.3, "beta": 61.51, "gamma": 62.11}, "sites": [["La", "2i", 0.2506, 0.2495, 0.2498], ["Mn", "1a", 0, 0, 0], ["Fe", "1h", 0.5, 0.5, 0.5], ["O", "2i", 0.1697, 0.77, 0.3081], ["O", "2i", 0.2391, 0.695, 0.8281], ["O", "2i", 0.3077, 0.1795, 0.7654]], "relaxed_in": "r²SCAN+U (U = 1.7 eV on Mn and 2.5 eV on Fe)", "before_relaxation": {"source": "a calculated one from the Open Quantum Materials Database", "space_group": "P-1", "cell": {"a": 5.459, "b": 5.466, "c": 5.497, "alpha": 60.82, "beta": 61.04, "gamma": 61.79}, "sites": [["La", "2i", 0.2428, 0.2583, 0.2494], ["Mn", "1a", 0, 0, 0], ["Fe", "1h", 0.5, 0.5, 0.5], ["O", "2i", 0.1832, 0.728, 0.3007], ["O", "2i", 0.2081, 0.7043, 0.8118], ["O", "2i", 0.3252, 0.1628, 0.7636]]}}, "notes_on_the_results": {"notes": ["A second start reached a lower form with another magnetic state, so the kind of order isn't decided.", "Started from a learned potential's guess instead, DFT relaxes the crystal into another form, with space group C2/m and 12.24 Å³ per atom, which is 23 meV per atom lower, and which the energy above the hull doesn't count. That form is antiferromagnetic, with moments of up to 3.92 μB within atomic spheres.", "Neighbours in that form: La has 12 O at 2.35 to 3.18 Å [distorted LaO₁₂ cuboctahedron]. Mn has 6 O (4 at 1.94 and 2 at 2.18 Å) [MnO₆ octahedron, uneven bonds]. Fe has 6 O (2 at 1.98 and 4 at 2.02 Å) [FeO₆ octahedron, angles 87 to 93°]. O1 has 1 Fe at 1.98 Å, 1 Mn at 2.18 Å and 3 La (1 at 2.35 and 2 at 2.78 Å). O2 has 1 Mn at 1.94 Å, 1 Fe at 2.02 Å (Mn–O–Fe 158°) and 4 La (2 at 2.52, 1 at 3.07 and 1 at 3.16 Å). The shortest La–Mn distance is 3.37 Å, La–Fe 3.41 Å, La–La 3.82 Å and Mn–Fe 3.89 Å.", "The other values and the later notes are of the crystal, and not of that form.", "Occupations of the d shells' natural orbitals, out of 1 for each spin, with U = 2.5 eV on Fe and 1.7 eV on Mn: Mn, majority 0.99 × 3, 0.55 × 2 and minority 0.28 × 2, 0.13, 0.11 × 2; Fe, majority 1.00 × 2, 0.99, 0.95 × 2 and minority 0.96, 0.15, 0.11, 0.05 × 2.", "The electrons with a U may settle in several states, and this is the lowest that a search found in this cell.", "The band gap runs from the top of the valence bands at the zone-boundary point k = (0, 0.5, 0.5) in the minority spin to the bottom of the conduction bands at the zone-boundary point k = (0.5, 0.5, 0) in the other. The least direct gap within one spin lies at the zone-boundary point k = (0, 0.5, 0.5). Here k is in the reciprocal axes of the conventional cell."]}, "run_times": {"relaxation_and_ground_state": ["The learned potential PET-OMat, first guess at the structure, which DFT may not use (10 atoms): 14 s on 4 vCPUs (AMD EPYC).", "r²SCAN+U single point, 15 runs: from 14 s (20 atoms, 24 k-points, spin-polarised, light settings) to 35 s (10 atoms, 80 k-points, spin-polarised) on 4 vCPUs (AMD EPYC), summing to 6.2 min.", "r²SCAN+U single point, 38 runs (spin-polarised): from 10 s (10 atoms, 180 k-points, light settings) to 78 s (40 atoms, 96 k-points) on 16 vCPUs (AMD EPYC), summing to 14 min.", "r²SCAN+U search for the lowest filling of the orbitals, 5 runs (spin-polarised, light settings): from 12 s (20 atoms, 12 k-points) to 62 s (10 atoms, 3×3×3 k-mesh) on 4 vCPUs (AMD EPYC), summing to 2.6 min.", "r²SCAN+U relaxation, 15 runs (spin-polarised): from 18 s (20 atoms, 36 k-points, 6 steps) to 2.8 min (40 atoms, 48 k-points, 14 steps) on 16 vCPUs (AMD EPYC), summing to 13 min.", "r²SCAN+U single point with band energies, 2 runs (10 atoms, 384 k-points, spin-polarised): 21 s (bands at 36 k-points) and 29 s (bands at 504 k-points) on 16 vCPUs (AMD EPYC).", "Together these used 7.9 vCPU-hours."]}}